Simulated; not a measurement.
{"formula": "Mg2SiO4", "space_group": "P-3m1", "property": "surface energy and band edges", "of": {"face": "(0 0 0 1)", "termination": "half a plane of Mg, with O at 1.12 Å beneath it as cut"}, "method": {"name": "r²SCAN on a slab, with HSE06 for the band edges that are marked so", "program": "dft", "known_error": "In our tests on ten faces, ionisation energies were on average 0.4 eV off in HSE06 and 0.8 in r²SCAN, and up to 1.1 and 1.7 too low (MgO), and seven faces' affinities 0.3 and 0.4 eV off on average, and up to 0.9 and 1.2; the surface energy is untested."}, "notes": ["The band edges are the crystal's own, and leave out the face's states in the gap.", "The cut leaves half of one plane on each side, and a face that ends in a whole plane can have very different values.", "The cut breaks 29.5 Mg–O (2.05 to 2.09 Å) bonds per nm², for the two new faces together.", "The slab is bare and stoichiometric. A learned potential (PET-OMat) chose its cut and starting positions, from which r²SCAN relaxed it, with its middle held. A reconstruction may have been missed.", "The remaining notes are on the crystal's structure and ground state.", "A real form can lie above another if it is made at high pressure or temperature. DFT can also misrank two forms, as r²SCAN puts rutile above anatase, and hcp Co above bcc.", "The gap in r²SCAN is typically 20 to 30% too narrow, by our tests."], "caution": "Some of these results are doubtful; see the notes after them.", "structure": {"cell": {"a": 5.939, "c": 4.777}, "sites": [["Mg", "1a", 0, 0, 0], ["Mg", "3f", 0.5, 0, 0.5], ["Si", "2d", "1/3", "2/3", 0.073], ["O", "2d", "1/3", "2/3", 0.735], ["O", "6i", 0.1884, 0.8116, 0.2232]], "relaxed_in": "r²SCAN", "starting_structure": "a calculated one from the Materials Project", "slab": {"atoms": 140, "thickness_A": 23.9, "surface_cell": {"a": 5.94, "b": 10.29, "gamma": 90.0}}}, "values": {"surface_energy_J_per_m2": 2.07, "ionisation_energy_eV": 4.5, "electron_affinity_eV": -1.13, "ionisation_energy_hse06_eV": 5.27, "electron_affinity_hse06_eV": -1.4, "gap_at_face_eV": 2.68, "filled_surface_states_above_valence_top_eV": 0.55, "empty_surface_states_below_conduction_bottom_eV": 2.4, "tensile_surface_stress_averaged_over_directions_N_per_m": -3.7, "outer_atoms_move_out_from_slab_middle_A": {"Mg": {"least": -1.21, "greatest": -0.29}}}, "ground_state": {"method": "r²SCAN", "program": "dft", "energy_above_hull_meV_per_atom": 66, "magnetic_order": "none"}, "notes_on_the_results": {"notes": ["Relaxing moves Mg atoms by up to 1.8 Å, so the values are of a face that has rearranged, and may no longer end as it was cut.", "The lowest of the face's empty states lies only 1.27 eV under the vacuum level, and so may reach well outside the face.", "The remaining notes are on the crystal's structure and ground state.", "The crystal lies 66 meV per atom above another structure of this formula, a measured one (COD 9014297) in space group Pnma."]}, "run_times": {"this_property": ["The learned potential PET-OMat, first guess at the structure, which DFT may not use (14 atoms): 6 s on 4 vCPUs (AMD EPYC).", "The learned potential PET-OMat, screening and relaxations of candidate slabs, 4 runs (at most 128 atoms): from 1.9 min (1 face) to 8.7 min (12 faces) on 16 vCPUs (AMD EPYC), summing to 17 min.", "r²SCAN single point, 18 runs: from 12 s (42 atoms, 20 k-points, cell with vacuum) to 5.2 min (98 atoms, 64 k-points, cell with vacuum) on 16 vCPUs (AMD EPYC), summing to 21 min.", "r²SCAN single point, 9 runs: from 10 s (14 atoms, 90 k-points) to 33 s (28 atoms, 20 k-points, cell with vacuum) on 4 vCPUs (AMD EPYC), summing to 2.8 min.", "r²SCAN relaxation in a fixed cell, 8 runs (cell with vacuum): from 12 s (28 atoms, 12 k-points, 5 steps) to 97 s (140 atoms, 6 k-points, 7 steps) on 16 vCPUs (AMD EPYC), summing to 4.4 min.", "r²SCAN single point with band energies, 4 runs (cell with vacuum): from 37 s (42 atoms, 20 k-points, bands at 28 k-points) to 2.9 min (140 atoms, 8 k-points, bands at 18 k-points) on 16 vCPUs (AMD EPYC), summing to 4.9 min.", "r²SCAN single point with band energies, 2 runs (14 atoms, bands at 1 k-point): 5 s (60 k-points) and 6 s (48 k-points) on 4 vCPUs (AMD EPYC).", "HSE06 single point (14 atoms, 48 k-points): 15 s on 16 vCPUs (AMD EPYC).", "HSE06 single point, 4 runs (cell with vacuum): from 1.8 min (28 atoms, 9 k-points) to 28 min (84 atoms, 6 k-points) on 16 vCPUs (AMD EPYC), summing to 38 min.", "Together these used 23 vCPU-hours.", "These runs were for 7 cuts of its faces together."]}}